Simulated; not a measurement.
{"step": "CH2NH2* → CHNH2* + H*", "face": "Ru(10-15)", "about": "Part of a network of reactions for the thermal atomic layer deposition of Ru on itself. The slab was cut from the crystal at rev-vdW-DF2's lattice (a = 2.711, c = 4.276 Å), and is 7.2 Å thick, with its lowest 50% of atoms held. It has narrow (0001) terraces, between steps of both close-packed sorts. In rev-vdW-DF2's tests of this slab with Cl, CO and an adatom, a finer k-mesh than the energies' moved an energy of adsorption by up to 0.01 eV (0.6%), a wider cell (where the site was the same) by 0.01 eV (0.6%), and more held layers by 0.13 eV (7.0%), where the percentages are of those energies' mean size.", "method": "Plane-wave PAW DFT in our DFT code. rev-vdW-DF2 made the structures and vibrations, from starts that learned potentials proposed, and r²SCAN+rVV10, optB88-vdW and RPBE are single points on those structures. optB88-vdW is close kin to rev-vdW-DF2, so their agreement shows little, and RPBE has no dispersion, so it binds large fragments too weakly. A star marks what is adsorbed. Each fragment is alone in its cell on a clean face, where a film that grows is crowded and rough. Energies are electronic, with no zero-point energy unless they say so. The slab is Ru80, with its lowest 40 atoms held, in a cell of 1.35 nm² by 22.5 Å, with a dipole correction. Its k-mesh is 2×2 shifted for structures and 3×3 for energies, which are extrapolated from a Gaussian smearing of 0.2 eV. Each energy had a search for lower electronic states. rev-vdW-DF2's also tested for a magnet, and the other methods have spin only where it found one. Wavenumbers are with the slab held still, so by the reduced mass the stretch of a bond to one of its atoms is too low, by up to about half where that atom is much the lighter. Reactants and products are each at their lowest found, and apart, from runs that aren't among those timed here. Atoms count as bonded within 1.22 times the sum of their covalent radii plus 0.1 Å, and hollows of different stacking aren't told apart.", "search": "The learned potential PET-MAD began 18 scans and 40 guesses with the bonds half made, and refined the lowest, which it also tried at 24 other places. Another learned potential climbed from 32 copies of the lowest tops. DFT tried 4 of the lowest paths, and a lower one may exist. Moves between sites and conformers are taken to be faster than the step. One calculator jumped between all these structures, which is the likely cause of any warning on its trajectory's energy.", "known_errors": ["Against 15 barriers of small molecules on Ru, Rh, Ir and NiAl, derived from measurements (three are those of functionals that match molecular beams, one of them RPBE), the mean absolute error was 0.41 eV (46% of the mean size) in rev-vdW-DF2, 0.50 (55%) in r²SCAN+rVV10, 0.35 (39%) in optB88-vdW and 0.16 (18%) in RPBE. On average rev-vdW-DF2 put the 7 from the gas 0.56 eV (77%) too low, the 5 splittings on the surface 0.29 eV (31%) too low and the 3 recombinations 0.28 eV (22%) too high. In rev-vdW-DF2, 29 differences between them of over 0.2 eV (0.87 on average) were 58% off, and 86% had the right sign. So rev-vdW-DF2 missed our pass mark (0.2 eV and 25%, with differences under 50% off and 85% right in sign). RPBE met it. Trends between faces are barely tested. No measured case had a halogen, a precursor or a large ligand, or was on Mo or a silicide.", "A random 162 steps were searched again on PET-MAD alone, about three times as hard and from another seed. In rev-vdW-DF2 its top was over 0.1 eV lower (about 14% of a typical barrier) in 24, and that much higher in 11. Only 10 of the lower ones were converged saddles that lead to the products, and those were at most 0.5 eV lower.", "As a test of the program alone, VASP made r²SCAN+rVV10 single points on the same structures for 1099 steps of smaller fragments without spin. Its barriers differed from our DFT code's by a mean 0.004 eV (0.6% of their mean size), and by at most 0.03."], "outcome": "The top is a saddle that was converged on DFT's forces, with a negative curvature along its mode. DFT relaxations from its two sides gave the structures before and after it. Those could stop at 0.05 eV/Å, so either may be a shelf and no true minimum.", "top_above_the_reactants_eV": {"rev-vdW-DF2": 0.64, "r²SCAN+rVV10": 0.65, "optB88-vdW": 0.73, "RPBE": 0.7, "range": "0.09 eV, 13% of their mean size (0.09 eV without RPBE)"}, "reaction_energy_eV": {"rev-vdW-DF2": -0.01, "r²SCAN+rVV10": -0.06, "optB88-vdW": 0.06, "RPBE": 0.07, "range": "0.13 eV, of values near zero (0.12 eV without RPBE)", "signs": "differ"}, "rates": {"about": "By transition-state theory, at kT/h over the highest in free energy of the top and the two sides, with no tunnelling, diffusion or count of equivalent paths. Where two fragments meet, a constant is per site, and is to be multiplied by both coverages. The adsorbate's atoms vibrate harmonically on a rigid slab, with imaginary modes and those under 50 cm⁻¹ raised to that, which understates the entropy of what is loosely bound.", "°C": [200, 300, 400], "forward": {"rev-vdW-DF2_zero_point_change_to_the_top_eV": -0.15, "rev-vdW-DF2_prefactor_over_the_top_at_300_°C_per_s": "4.6e+12", "log10_rate_constant_per_s": {"rev-vdW-DF2": [7.4, 8.4, 9.1], "r²SCAN+rVV10": [7.4, 8.3, 9.0], "optB88-vdW": [6.5, 7.6, 8.4], "RPBE": [6.8, 7.9, 8.7], "range": [0.9, 0.8, 0.7], "range_without_RPBE": [0.9, 0.8, 0.7]}}, "backward": {"rev-vdW-DF2_zero_point_change_to_the_top_eV": -0.01, "rev-vdW-DF2_prefactor_over_the_top_at_300_°C_per_s": "9.4e+12", "log10_rate_constant_per_s": {"rev-vdW-DF2": [6.0, 7.3, 8.1], "r²SCAN+rVV10": [5.5, 6.8, 7.8], "optB88-vdW": [5.8, 7.1, 8.0], "RPBE": [6.4, 7.5, 8.4], "range": [0.9, 0.7, 0.6], "range_without_RPBE": [0.5, 0.5, 0.3]}}}, "in_rev-vdW-DF2": {"apart": {"CH2NH2*": "C to 1 Ru; N to 1 Ru", "CHNH2*": "C to 2 Ru; N to 1 Ru", "H*": "H to 2 Ru"}, "along_the_path": {"before": {"eV_against_the_top_on_the_structures_mesh": -0.37, "parting_C1–H3_Å": 1.13, "bonded": "C to 2 Ru; N to 1 Ru"}, "top": {"eV_against_the_top_on_the_structures_mesh": 0.0, "parting_C1–H3_Å": 1.59, "bonded": "C to 2 Ru; H to 1 Ru; N to 1 Ru"}, "after": {"eV_against_the_top_on_the_structures_mesh": -0.63, "parting_C1–H3_Å": 2.78, "bonded": "C to 2 Ru; H to 2 Ru; N to 1 Ru"}}, "at_the_top": {"bonds_to_the_slab_Å": {"C1–Ru(s)": [2.08, 2.11], "H3–Ru(s)": [1.68], "N4–Ru(s)": [2.16]}, "own_bonds_Å": {"C1–H2": 1.09, "C1–N4": 1.42, "N4–H5": 1.03, "N4–H6": 1.02}, "bader_charge_e": -0.16, "bader_charges_e": {"C1": 0.09, "H2": 0.06, "H3": -0.07, "N4": -1.05, "H5": 0.41, "H6": 0.4}, "work_function_eV": {"clean": 4.87, "with_it": 4.29}, "d_band_centre_of_the_bonded_atoms_when_clean_eV": -1.32, "largest_move_of_a_slab_atom_Å": 0.1, "wavenumbers_cm-1": "856i 81 205 276 361 495 543 644 752 843 1011 1075 1251 1552 1756 3029 3306 3438", "structure_Å": "C1 0.00 0.00 1.51; H2 0.78 0.04 2.28; H3 -0.64 1.45 1.57; N4 -1.02 -0.96 1.77; H5 -1.99 -0.72 1.54; H6 -0.92 -1.57 2.59; Ru(s) 0.02 -1.39 -0.07; Ru(s) -0.24 1.34 -0.06"}}, "run_times": ["a search for a fragment's poses with the learned potential PET-MAD (86 atoms): 158 s on 16 vCPUs (Intel Xeon).", "a search for a step's saddles with the learned potential PET-MAD (86 atoms): 731 s on 16 vCPUs (AMD EPYC).", "rev-vdW-DF2 search for a saddle and its ends in our DFT code, with the learned potential PET-MAD choosing the steps, 2 runs (86 atoms): 849 to 1,657 s each on 16 vCPUs (Intel Xeon).", "rev-vdW-DF2 relaxation of a slab in our DFT code (80 atoms): 45 s on 16 vCPUs (AMD EPYC).", "rev-vdW-DF2 single point on a slab in our DFT code, with a search for lower electronic states, 3 runs (80 to 86 atoms): 29 to 407 s each on 16 vCPUs (AMD EPYC).", "r²SCAN+rVV10 single point on a slab in our DFT code, with a search for lower electronic states, 2 runs (80 to 86 atoms): 156 to 288 s each on 16 vCPUs (AMD EPYC).", "optB88-vdW single point on a slab in our DFT code, with a search for lower electronic states, 2 runs (80 to 86 atoms): 54 to 107 s each on 16 vCPUs (AMD EPYC, Intel Xeon).", "RPBE single point on a slab in our DFT code, with a search for lower electronic states, 2 runs (80 to 86 atoms): 37 to 55 s each on 16 vCPUs (AMD EPYC).", "searches for saddles and their ends with a learned potential, and not DFT (86 atoms): 16 s on one shared H100.", "rev-vdW-DF2 force constants of an adsorbate by finite differences in our DFT code (86 atoms): 800 s on 16 vCPUs (AMD EPYC)."]}